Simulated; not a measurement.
{"formula": "HfSnS3", "space_group": "Pnma", "property": "point defect", "of": {"defect": "S vacancy", "site": ["S", "4c", 0.2691, 0.25, 0.2158]}, "method": {"name": "DD-RSH-CAM supercell at one k-point, with the atoms held where r²SCAN+rVV10 left them after a search in PBEsol, and corrected for its size", "program": "VASP 6.6.1, with our DFT code for the band gap and the permittivities, and pydefect 0.10.1 for the correction", "known_error": "Seven anion vacancies' levels were 0.2 eV from measured ones on average."}, "notes": ["Charges from +2 to 0 were calculated, in a supercell of 60 atoms whose images lie 9.9 Å apart. There, at one mean-value k-point, away from Γ, VASP relaxed nine defect structures with PBEsol, and then, with r²SCAN+rVV10, the best at each charge that the defect held. A relaxation stops, often at its first step in the second functional, once it is predicted to gain under 4 meV more in the first or 8 meV in the second, and that gain is counted. One that runs out of steps may have up to 50 meV left. The size correction (after Kumagai and Oba) uses a static permittivity of 15 to 28 by axis. Of three sites it is on the one that is lowest at a charge of +2, by 0.19 and 0.42 eV in PBEsol. Its other charges were started only there, and on another site its levels may differ.", "VASP then ran DD-RSH-CAM on three of the defect's structures and on the perfect cell, with the atoms held. Those are the states that were stable in r²SCAN or might become so, and the hybrid hasn't tested any other charge. The valence-band top is the perfect cell's highest level, moved by r²SCAN's step from its k-point to the true top, and the gap of 1.8 eV is DD-RSH-CAM's by our DFT code. These values leave out spin–orbit coupling, which hardly changes the ground state's gap. DD-RSH-CAM's share of exact exchange falls from 100% at short range to 13% at long range, which is the inverse of the crystal's electronic permittivity, and is half way between at 0.4 Å. Where a band edge is made of d levels whose shell isn't full, DD-RSH-CAM's gap can be far too wide: by 1 to 3 eV in the monoxides from MnO to NiO (Liu et al., 2020, J. Phys.: Condens. Matter 32, 015502). In our tests it is 0.7 eV too wide in TiO₂, whose shell is empty, and in LiCoO₂, whose cobalt has no moment, it is 6.5 eV where HSE06 gives 4.2.", "The remaining notes are on the crystal's structure and ground state.", "The gap in r²SCAN+rVV10 is typically 20 to 30% too narrow, by our tests."], "caution": "Some of these results are doubtful; see the notes after them.", "values": {"host_band_gap_eV": 1.82, "stable_charges": [2, 1, 0], "further_charges_may_be_stable": true, "transition_levels": [{"charges": "+2/+1", "above_valence_band_eV": 0.89, "below_conduction_band_eV": 0.93}, {"charges": "+1/0", "above_valence_band_eV": 1.13, "below_conduction_band_eV": 0.69}]}, "structure": {"cell": {"a": 9.232, "b": 3.694, "c": 13.888}, "sites": [["Hf", "4c", 0.1604, 0.25, 0.0498], ["Sn", "4c", 0.0439, 0.25, 0.6712], ["S", "4c", 0.0142, 0.25, 0.8933], ["S", "4c", 0.1723, 0.25, 0.4942], ["S", "4c", 0.2691, 0.25, 0.2158]], "relaxed_in": "r²SCAN+rVV10", "starting_structure": "a measured one from the Crystallography Open Database"}, "ground_state": {"method": "r²SCAN+rVV10", "program": "our DFT code", "energy_above_hull_meV_per_atom": 0, "magnetic_order": "none"}, "notes_on_the_results": {"notes": ["As the Fermi level rises through the gap, the defect's charge goes from +2 to +1, then 0. (+2/+1) lies 0.89 eV above the valence-band top and 0.93 eV below the conduction-band bottom. (+1/0) lies 1.13 eV above the valence-band top and 0.69 eV below the conduction-band bottom. No negative state was found to be stable in the gap.", "Counting from the valence-band top, the study from r²SCAN+rVV10's energies, in HSE06's gap of 1.7 eV, has (+2/+1) at 0.67 eV; (+1/0) at 0.95 eV. That puts (+2/+1) 1.00 eV and (+1/0) 0.72 eV below HSE06's conduction-band bottom.", "At a charge of +2, its nearest Hf (at first 2.51 Å away) moves about 0.35 Å outwards, and its 2 nearest Sn (at first 2.60 Å away) move about 0.5 Å outwards. At a charge of +1, with one unpaired electron and 66% of the atoms' spin on two Sn, its nearest Hf (at first 2.51 Å away) moves about 0.3 Å outwards, and its 2 nearest Sn (at first 2.60 Å away) move about 0.05 Å inwards. At a charge of 0, its nearest Hf (at first 2.51 Å away) moves about 0.2 Å outwards, and its 2 nearest Sn (at first 2.60 Å away) move about 0.25 Å inwards.", "No run was made at a negative charge, since the search stops where PBEsol shows no level of the defect's own for more electrons, so such a state isn't ruled out.", "The charge +1 is stable by only 0.12 eV, which is within this method's error, so it may not be stable at all."]}, "run_times": {"this_property": ["Our DFT code, r²SCAN DFPT permittivity and Born charges with their ground state (20 atoms, 60 k-points, further k-points of its own for the field's response): 2.6 min on 16 vCPUs (AMD EPYC).", "Our DFT code, RPA@r²SCAN dielectric matrix at one q-point with its ground state (20 atoms, 3 k-points, 1,976 empty bands, 150 eV screening cutoff): 2.3 min on 16 vCPUs (Intel Xeon).", "Our DFT code, DD-RSH-CAM single point (20 atoms, 32 k-points): 3.3 min on 32 vCPUs (Intel Xeon).", "Our DFT code, DD-RSH-CAM's screened stand-in single point with band energies (20 atoms, 32 k-points, bands at 4 k-points): 4.3 min on 32 vCPUs (Intel Xeon).", "Our DFT code, r²SCAN single point, 2 runs (20 atoms): 7 s (20 k-points) and 30 s (84 k-points) on 4 vCPUs (AMD EPYC).", "Our DFT code, r²SCAN single point with band energies, 2 runs (20 atoms, 20 k-points): 11 s (bands at 20 k-points) and 14 s (bands at 92 k-points) on 16 vCPUs (AMD EPYC).", "Our DFT code, HSE06 single point with band energies (20 atoms, 32 k-points, bands at 4 k-points): 3.8 min on 32 vCPUs (AMD EPYC).", "Our DFT code, r²SCAN single point with band energies (20 atoms, 48 k-points, bands at 4 k-points): 32 s on 4 vCPUs (AMD EPYC).", "Our DFT code, r²SCAN DFPT Γ-point phonons, permittivity and Born charges with their ground state (20 atoms, 60 k-points, further k-points of its own for the field's response): 3.5 min on 16 vCPUs (AMD EPYC).", "pydefect, finite-size charge corrections, 10 runs: 2 to 3 s each on 4 vCPUs, summing to 22 s.", "Its runs, timed or not, include those on the perfect crystal, and the semilocal search for the defect's structures."]}}